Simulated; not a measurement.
{"material": "KNbO₃/SrHf₀.₂₅Sn₀.₇₅O₃ on KNbO₃(001)", "family": "junctions of perovskite oxides", "design": {"substrate": "KNbO3", "face": "001", "first": "KNbO3", "second": "SrHf0.25Sn0.75O3"}, "junction": "KNbO₃/SrHf₀.₂₅Sn₀.₇₅O₃ on KNbO₃(001)", "structure": "perovskite", "substrate": "KNbO₃", "face": "(001)", "method": {"program": "dft", "version": "0.2.0 for most permittivities and relaxations of superlattices", "settings": "PAW at 520 eV. Each layer is relaxed in r²SCAN as a strained bulk crystal. Its band edges are those of a dielectric-dependent hybrid, which is PBE0 with its share of exact exchange set once to the inverse of the layer's electronic permittivity in r²SCAN. r²SCAN adds the shifts from a finer k-mesh and from spin–orbit coupling. The potentials at the atoms of an r²SCAN superlattice line up the two layers, whose middles are held while the interfaces relax, and the barriers are the mean of its two interfaces'."}, "check_against_measurements": {"summary": "The barrier for holes was compared with five measured junctions (Schafranek et al., 2011; Treske et al., 2015; Baniecki et al., 2017; Kim et al., 2019; Hoffmann et al., 2026), which are too few for a verdict. Two of the five are photoemission values that their authors think 0.3 and 0.4 eV too small, and two more junctions were left out since laboratories disagree. Its mean error was 0.58 eV in a value, more than the measured values' mean size of 0.34 eV, and 0.43 eV in a change between two junctions, which beats predicting no change (0.73 eV) only through one of the five. Two barriers calculated as 1.1 eV were measured as 0.16 and 0.30 eV, and one calculated as −0.54 eV as 0.15 eV. HSE06, which hadn't been chosen beforehand, did better on the same five, with 0.37 eV in a value and 0.16 eV in a change. The barrier for electrons did worse than predicting no change, with a mean error of 1.2 eV on six junctions, whose values were derived from valence offsets and gaps, or from tunnelling fits that their authors call underestimates (Kim et al., 2017 and 2019; Cho et al., 2021). Alloys and the gaps are unchecked.", "properties": {"barrier for holes": {"bar": "missed, with too few cases, an error in a change of 0.43 eV, against a bar of 0.35 and 0.73 for predicting no change, and an error in a value of 0.58 eV, against a bar of 0.17", "least_change_taken_as_resolved": "0.75 eV"}}, "failed": {"barrier for electrons": "an error in a change of 0.83 eV, against a bar of 0.13 and 0.27 for predicting no change"}}, "warnings": "An alloy is one small ordered cell, the interfaces are undoped, and the atoms don't vibrate. Whether a layer could be grown, or would relax its strain, separate or take another structure, is untested. Each bulk layer keeps a centre of inversion, so a ferroelectric is calculated unpolarised. The superlattice's free planes can polarise. In five junctions with a titanate, barring their moves in the plane changed the r²SCAN line-up by up to 0.05 eV. Relaxed in the DFT code's r²SCAN, eleven alloys' lattice constants lay from 0.1% below to 0.8% above the interpolated ones, so an alloy's strains can be out by that much. Two B cations in equal amounts are in rock-salt order, whose gap may be far from a random alloy's. The layers share an AO plane at one interface and a BO₂ plane at the other, and the barriers are the mean of the two. Those planes leave no charge even where the cations' valences differ, so any electron gas is left out.", "definitions": "The barrier for electrons is the second layer's conduction edge less the first's, and that for holes is the first's valence edge less the second's. Of the four methods, the last is the result, and the only one that the check against measurements speaks of. The substrate only sets the lattice in the plane. Strain is positive under tension, against a lattice that in an alloy is interpolated linearly between calculated ones.", "barriers_from_the_first_layer_into_the_second_eV": {"r²SCAN": {"electrons": 1.701, "holes": 0.097}, "HSE06": {"electrons": 1.699, "holes": 0.187}, "dielectric-dependent hybrid": {"electrons": 1.897, "holes": 0.674}, "that hybrid with spin–orbit coupling": {"electrons": 1.94, "holes": 0.681}}, "calculated_alignment": "straddling (type I)", "layers": [{"material": "KNbO₃", "is_an_ordered_model_of_an_alloy": false, "strains_along_the_cell_vectors_in_the_plane_percent": [0.0, 0.0], "principal_strains_in_the_plane_percent": [0.0, 0.0], "strain_along_the_growth_percent": 0.0, "mean_bonds_A": {"Nb–O": 1.998}, "mean_B_O_B_angles_degrees": {"in the plane": 180.0, "across the plane": 180.0}, "electronic_permittivity_r2scan": 5.73, "share_of_exact_exchange": 0.174, "orbitals_of_the_edges_r2scan": {"valence": {"O 2p": 1.0}, "conduction": {"Nb 4d": 1.0}}, "gap_eV": {"r²SCAN": 1.947, "HSE06": 2.828, "dielectric-dependent hybrid": 2.934, "that hybrid with spin–orbit coupling": 2.889}, "structure_before_relaxing_A": {"symbols": ["O", "O", "O", "O", "O", "O", "O", "O", "O", "O", "O", "O", "Nb", "Nb", "Nb", "Nb", "K", "K", "K", "K"], "cell": [[5.652, 0.0, 0.0], [0.0, 5.652, 0.0], [0.0, 0.0, 7.992]], "positions": [[1.2717, 1.5543, -0.199828], [4.0977, 1.2717, 0.199828], [1.5543, 4.3803, -0.199828], [4.3803, 4.0977, 0.199828], [0.28256, 0.0, 1.998], [2.54344, 2.826, 1.998], [1.2717, 1.5543, 4.195828], [4.0977, 1.2717, 3.796172], [1.5543, 4.3803, 4.195828], [4.3803, 4.0977, 3.796172], [-0.28256, 0.0, 5.994], [3.10856, 2.826, 5.994], [0.0, 0.0, 0.0], [2.826, 2.826, 0.0], [0.0, 0.0, 3.996], [2.826, 2.826, 3.996], [2.826, 0.0, 1.998], [0.0, 2.826, 1.998], [2.826, 0.0, 5.994], [0.0, 2.826, 5.994]]}, "structure_after_relaxing_A": {"symbols": ["O", "O", "O", "O", "O", "O", "O", "O", "O", "O", "O", "O", "Nb", "Nb", "Nb", "Nb", "K", "K", "K", "K"], "cell": [[5.652, 0.0, 0.0], [0.0, 5.652, 0.0], [0.0, 0.0, 7.992261]], "positions": [[1.413109, 1.412932, 7.992041], [4.239109, 1.413068, 0.00022], [1.412891, 4.238932, 7.992041], [4.238891, 4.239068, 0.00022], [-0.000508, -0.000347, 1.998065], [2.826508, 2.825653, 1.998065], [1.413109, 1.412932, 3.99635], [4.239109, 1.413068, 3.99591], [1.412891, 4.238932, 3.99635], [4.238891, 4.239068, 3.99591], [5.652508, 0.000347, 5.994196], [2.825492, 2.826347, 5.994196], [0.0, -0.0, 0.0], [2.826, 2.826, 0.0], [0.0, -0.0, 3.99613], [2.826, 2.826, 3.99613], [2.825328, -0.000307, 1.998065], [0.000672, 2.825693, 1.998065], [2.826672, 0.000307, 5.994196], [-0.000672, 2.826307, 5.994196]]}}, {"material": "SrHf₀.₂₅Sn₀.₇₅O₃", "is_an_ordered_model_of_an_alloy": true, "strains_along_the_cell_vectors_in_the_plane_percent": [-1.48, -1.48], "principal_strains_in_the_plane_percent": [-1.48, -1.48], "strain_along_the_growth_percent": 1.14, "mean_bonds_A": {"Hf–O": 2.062, "Sn–O": 2.05}, "mean_B_O_B_angles_degrees": {"in the plane": 156.9, "across the plane": 161.2}, "electronic_permittivity_r2scan": 3.93, "share_of_exact_exchange": 0.255, "orbitals_of_the_edges_r2scan": {"valence": {"O 2p": 0.993}, "conduction": {"O 2s": 0.244, "O 2p": 0.186, "Hf 6s": 0.029, "Sn 5s": 0.408, "Sr 4s": 0.009, "Sr 5s": 0.117}}, "gap_eV": {"r²SCAN": 3.745, "HSE06": 4.714, "dielectric-dependent hybrid": 5.505, "that hybrid with spin–orbit coupling": 5.51}, "structure_before_relaxing_A": {"symbols": ["O", "O", "O", "O", "O", "O", "O", "O", "O", "O", "O", "O", "Hf", "Sn", "Sn", "Sn", "Sr", "Sr", "Sr", "Sr"], "cell": [[5.652, 0.0, 0.0], [0.0, 5.652, 0.0], [0.0, 0.0, 8.186997]], "positions": [[1.2717, 1.5543, -0.204658], [4.0977, 1.2717, 0.204658], [1.5543, 4.3803, -0.204658], [4.3803, 4.0977, 0.204658], [0.282623, 0.0, 2.046749], [2.543377, 2.826, 2.046749], [1.2717, 1.5543, 4.298157], [4.0977, 1.2717, 3.88884], [1.5543, 4.3803, 4.298157], [4.3803, 4.0977, 3.88884], [-0.282623, 0.0, 6.140248], [3.108623, 2.826, 6.140248], [0.0, 0.0, 0.0], [2.826, 2.826, 0.0], [0.0, 0.0, 4.093498], [2.826, 2.826, 4.093498], [2.826, 0.0, 2.046749], [0.0, 2.826, 2.046749], [2.826, 0.0, 6.140248], [0.0, 2.826, 6.140248]]}, "structure_after_relaxing_A": {"symbols": ["O", "O", "O", "O", "O", "O", "O", "O", "O", "O", "O", "O", "Hf", "Sn", "Sn", "Sn", "Sr", "Sr", "Sr", "Sr"], "cell": [[5.652, 0.0, 0.0], [0.0, 5.652, 0.0], [-0.001956, 0.021621, 8.206886]], "positions": [[1.191878, 1.668118, 7.960224], [4.002836, 1.19217, 0.246713], [1.647208, 4.481451, 7.960172], [4.458166, 4.005502, 0.246662], [0.320315, 0.06201, 2.060952], [2.477312, 2.900426, 2.060167], [1.191832, 1.643786, 4.369404], [4.016382, 1.204115, 3.831429], [1.633661, 4.469506, 4.375457], [4.458211, 4.029835, 3.837482], [5.329728, -0.040389, 6.145934], [3.172732, 2.773194, 6.146718], [-0.0, -0.0, -0.0], [2.826, 2.826, -0.0], [-0.000978, 0.01081, 4.103443], [2.825022, 2.83681, 4.103443], [2.845666, -0.142653, 2.061016], [-0.031934, 2.68996, 2.063714], [2.804378, 0.164273, 6.14587], [0.029977, 2.98366, 6.143172]]}}], "superlattice": {"thicknesses_A": {"KNbO₃": 22.0, "SrHf₀.₂₅Sn₀.₇₅O₃": 26.7}, "atoms_held": [1, 3, 6, 8, 11, 14, 17, 20, 23, 26, 29, 31, 34, 36, 39, 42, 45, 48, 51, 53, 56, 59, 63, 66, 70, 73, 76, 79, 82, 85, 89, 92, 95, 98, 102, 105, 108, 111, 115, 118], "structure_before_relaxing_A": {"symbols": ["O", "O", "O", "O", "O", "O", "O", "O", "O", "O", "O", "O", "O", "O", "O", "O", "O", "O", "O", "O", "O", "O", "O", "O", "O", "O", "O", "O", "O", "O", "O", "O", "O", "Nb", "Nb", "Nb", "Nb", "Nb", "Nb", "Nb", "Nb", "Nb", "Nb", "Nb", "K", "K", "K", "K", "K", "K", "K", "K", "K", "K", "K", "O", "O", "O", "O", "O", "O", "O", "O", "O", "O", "O", "O", "O", "O", "O", "O", "O", "O", "O", "O", "O", "O", "O", "O", "O", "O", "O", "O", "O", "O", "O", "O", "O", "O", "O", "O", "O", "O", "O", "Hf", "Hf", "Hf", "Sn", "Sn", "Sn", "Sn", "Sn", "Sn", "Sn", "Sn", "Sn", "Sn", "Sr", "Sr", "Sr", "Sr", "Sr", "Sr", "Sr", "Sr", "Sr", "Sr", "Sr", "Sr", "Sr"], "cell": [[5.652, 0.0, 0.0], [0.0, 5.652, 0.0], [-0.006357, 0.070268, 48.651097]], "positions": [[1.406752, 1.4832, 48.650877], [1.413109, 1.412932, 7.992041], [1.413109, 1.412932, 15.984302], [4.239109, 1.413068, 7.992481], [4.239109, 1.413068, 15.984742], [1.406534, 4.3092, 48.650877], [1.412891, 4.238932, 7.992041], [1.412891, 4.238932, 15.984302], [4.238891, 4.239068, 7.992481], [4.238891, 4.239068, 15.984742], [5.651492, 5.651653, 1.998065], [-0.000508, 5.651653, 9.990326], [-0.000508, 5.651653, 17.982587], [2.826508, 2.825653, 1.998065], [2.826508, 2.825653, 9.990326], [2.826508, 2.825653, 17.982587], [1.413109, 1.412932, 3.99635], [1.413109, 1.412932, 11.988611], [1.413109, 1.412932, 19.980872], [4.239109, 1.413068, 3.99591], [4.239109, 1.413068, 11.988171], [4.239109, 1.413068, 19.980432], [1.412891, 4.238932, 3.99635], [1.412891, 4.238932, 11.988611], [1.412891, 4.238932, 19.980872], [4.238891, 4.239068, 3.99591], [4.238891, 4.239068, 11.988171], [4.238891, 4.239068, 19.980432], [0.000508, 5.652347, 5.994196], [0.000508, 5.652347, 13.986457], [2.825492, 2.826347, 5.994196], [2.825492, 2.826347, 13.986457], [2.825492, 2.826347, 21.978718], [-0.0, -0.0, 0.0], [-0.0, 5.652, 7.992261], [-0.0, 5.652, 15.984522], [2.826, 2.826, 7.992261], [2.826, 2.826, 15.984522], [-0.0, 5.652, 3.99613], [-0.0, 5.652, 11.988391], [-0.0, 5.652, 19.980652], [2.826, 2.826, 3.99613], [2.826, 2.826, 11.988391], [2.826, 2.826, 19.980652], [2.825328, 5.651693, 1.998065], [2.825328, 5.651693, 9.990326], [2.825328, 5.651693, 17.982587], [0.000672, 2.825693, 1.998065], [0.000672, 2.825693, 9.990326], [0.000672, 2.825693, 17.982587], [2.826672, 5.652307, 5.994196], [2.826672, 5.652307, 13.986457], [-0.000672, 2.826307, 5.994196], [-0.000672, 2.826307, 13.986457], [-0.000672, 2.826307, 21.978718], [1.193345, 1.651902, 23.783777], [1.191389, 1.673524, 31.990663], [1.189433, 1.695144, 40.197549], [4.002347, 1.197576, 24.277152], [4.000391, 1.219196, 32.484038], [3.998435, 1.240818, 40.690924], [4.002836, 1.19217, 0.246713], [1.648675, 4.465236, 23.783725], [1.646719, 4.486857, 31.990611], [1.644763, 4.508478, 40.197497], [4.457677, 4.010908, 24.277101], [4.455721, 4.032528, 32.483987], [4.453765, 4.054149, 40.690873], [4.458166, 4.005502, 0.246662], [0.319826, 0.067415, 26.091391], [0.31787, 0.089036, 34.298277], [0.315914, 0.110657, 42.505163], [2.476823, 2.905832, 26.090606], [2.474867, 2.927453, 34.297492], [2.472911, 2.949074, 42.504378], [1.191343, 1.649192, 28.399843], [1.189387, 1.670812, 36.606729], [1.187431, 1.692434, 44.813615], [4.015893, 1.20952, 27.861868], [4.013937, 1.231142, 36.068754], [4.011981, 1.252762, 44.27564], [1.633172, 4.474912, 28.405896], [1.631216, 4.496533, 36.612782], [1.62926, 4.518154, 44.819668], [4.457722, 4.035241, 27.867921], [4.455766, 4.056862, 36.074807], [4.45381, 4.078483, 44.281693], [5.331195, 5.595396, 21.969487], [5.329239, 5.617016, 30.176373], [5.327283, 5.638638, 38.383259], [5.325327, 5.660259, 46.590145], [3.172243, 2.7786, 30.177157], [3.170287, 2.80022, 38.384043], [3.168331, 2.821842, 46.590929], [-0.000489, 5.657406, 24.030439], [-0.002445, 5.679026, 32.237325], [-0.004401, 5.700648, 40.444211], [2.825511, 2.831406, 24.030439], [2.823555, 2.853027, 32.237325], [2.821599, 2.874648, 40.444211], [2.826, 2.826, 0.0], [-0.001467, 5.668216, 28.133882], [-0.003423, 5.689836, 36.340768], [-0.005379, 5.711458, 44.547654], [2.824533, 2.842216, 28.133882], [2.822577, 2.863837, 36.340768], [2.820621, 2.885458, 44.547654], [2.845177, 5.514753, 26.091455], [2.843221, 5.536374, 34.298341], [2.841265, 5.557994, 42.505227], [5.619577, 2.695366, 26.094153], [5.617621, 2.716986, 34.301039], [5.615665, 2.738608, 42.507925], [2.805845, 0.148057, 21.969423], [2.803889, 0.169678, 30.176309], [2.801933, 0.191299, 38.383195], [2.799977, 0.21292, 46.590081], [0.029488, 2.989066, 30.173611], [0.027532, 3.010687, 38.380497], [0.025576, 3.032308, 46.587383]]}, "structure_after_relaxing_A": {"symbols": ["O", "O", "O", "O", "O", "O", "O", "O", "O", "O", "O", "O", "O", "O", "O", "O", "O", "O", "O", "O", "O", "O", "O", "O", "O", "O", "O", "O", "O", "O", "O", "O", "O", "Nb", "Nb", "Nb", "Nb", "Nb", "Nb", "Nb", "Nb", "Nb", "Nb", "Nb", "K", "K", "K", "K", "K", "K", "K", "K", "K", "K", "K", "O", "O", "O", "O", "O", "O", "O", "O", "O", "O", "O", "O", "O", "O", "O", "O", "O", "O", "O", "O", "O", "O", "O", "O", "O", "O", "O", "O", "O", "O", "O", "O", "O", "O", "O", "O", "O", "O", "O", "Hf", "Hf", "Hf", "Sn", "Sn", "Sn", "Sn", "Sn", "Sn", "Sn", "Sn", "Sn", "Sn", "Sr", "Sr", "Sr", "Sr", "Sr", "Sr", "Sr", "Sr", "Sr", "Sr", "Sr", "Sr", "Sr"], "cell": [[5.652, 0.0, 0.0], [0.0, 5.652, 0.0], [-0.006357, 0.070268, 48.651097]], "positions": [[1.406316, 1.438966, 48.43493], [1.413109, 1.412932, 7.992041], [1.374103, 1.417506, 15.97567], [4.239109, 1.413068, 7.992481], [4.203491, 1.419119, 15.994011], [1.364063, 4.322356, 48.430117], [1.412891, 4.238932, 7.992041], [1.376903, 4.242528, 15.973854], [4.238891, 4.239068, 7.992481], [4.199691, 4.242246, 15.994844], [5.721112, 5.640756, 1.970701], [-0.000508, 5.651653, 9.990326], [0.015909, 5.644078, 17.977368], [2.766136, 2.81288, 2.038975], [2.826508, 2.825653, 9.990326], [2.774702, 2.820016, 17.979898], [1.410239, 1.375374, 4.019599], [1.413109, 1.412932, 11.988611], [1.440508, 1.361906, 20.055213], [4.249116, 1.374128, 3.97693], [4.239109, 1.413068, 11.988171], [4.224776, 1.385265, 19.928877], [1.409855, 4.212413, 4.024014], [1.412891, 4.238932, 11.988611], [1.434817, 4.245036, 20.054425], [4.243278, 4.210598, 3.980454], [4.238891, 4.239068, 11.988171], [4.224635, 4.238792, 19.93823], [-0.008555, 5.642496, 5.995293], [0.000508, 5.652347, 13.986457], [2.835915, 2.813536, 6.000974], [2.825492, 2.826347, 13.986457], [2.944681, 2.77682, 21.919352], [-0.021063, 0.01257, 0.009534], [0.0, 5.652, 7.992261], [0.118587, 5.659593, 15.981223], [2.826, 2.826, 7.992261], [2.939284, 2.83374, 15.984223], [0.005305, 5.770305, 4.014969], [0.0, 5.652, 11.988391], [-0.006558, 5.768828, 19.981894], [2.820594, 2.950569, 3.977805], [2.826, 2.826, 11.988391], [2.840569, 2.946957, 19.985577], [2.82909, 5.688704, 1.991992], [2.825328, 5.651693, 9.990326], [2.850811, 5.684491, 17.960676], [-0.00582, 2.86205, 1.994006], [0.000672, 2.825693, 9.990326], [0.029046, 2.860028, 17.975804], [2.827791, 5.679553, 6.006055], [2.826672, 5.652307, 13.986457], [-0.002948, 2.854298, 6.005682], [-0.000672, 2.826307, 13.986457], [0.014286, 2.885772, 22.010298], [1.25576, 1.587421, 23.915925], [1.191389, 1.673524, 31.990663], [1.185819, 1.698252, 40.210771], [4.026625, 1.200603, 24.178722], [4.000391, 1.219196, 32.484038], [3.99172, 1.232975, 40.683799], [4.304605, 1.427911, -0.008197], [1.685143, 4.476859, 23.846094], [1.646719, 4.486857, 31.990611], [1.6492, 4.511712, 40.209825], [4.427204, 4.039206, 24.260991], [4.455721, 4.032528, 32.483987], [4.461428, 4.045718, 40.683252], [4.236801, 4.301047, -0.012949], [0.280476, 0.041377, 26.10242], [0.31787, 0.089036, 34.298277], [0.282309, 0.100931, 42.507394], [2.515566, 2.898879, 26.107636], [2.474867, 2.927453, 34.297492], [2.507412, 2.940466, 42.505654], [1.187421, 1.65297, 28.386275], [1.189387, 1.670812, 36.606729], [1.136836, 1.731644, 44.760602], [4.01079, 1.197975, 27.875548], [4.013937, 1.231142, 36.068754], [3.978806, 1.210215, 44.352445], [1.64334, 4.481313, 28.400363], [1.631216, 4.496533, 36.612782], [1.671439, 4.555908, 44.767829], [4.477739, 4.016953, 27.896205], [4.455766, 4.056862, 36.074807], [4.484535, 4.039708, 44.36247], [5.491806, 5.636061, 21.920226], [5.333671, 5.619224, 30.182578], [5.327283, 5.638638, 38.383259], [5.437936, 5.696919, 46.611369], [3.169072, 2.774713, 30.182845], [3.170287, 2.80022, 38.384043], [3.058942, 2.851558, 46.590862], [0.03027, 5.637586, 24.053691], [-0.002445, 5.679026, 32.237325], [-0.008896, 5.699928, 40.442382], [2.823898, 2.827431, 24.049241], [2.823555, 2.853027, 32.237325], [2.825257, 2.873862, 40.441407], [2.823928, 2.836209, -0.008116], [-0.00321, 5.664856, 28.143899], [-0.003423, 5.689836, 36.340768], [0.00538, 5.701472, 44.552221], [2.832243, 2.843006, 28.142263], [2.822577, 2.863837, 36.340768], [2.806295, 2.873612, 44.549836], [2.844132, 5.537668, 26.072719], [2.843221, 5.536374, 34.298341], [2.834623, 5.562385, 42.513181], [5.634653, 2.703241, 26.08941], [5.617621, 2.716986, 34.301039], [5.621708, 2.743994, 42.518313], [2.832727, 0.116133, 22.027782], [2.805182, 0.169077, 30.176035], [2.801933, 0.191299, 38.383195], [2.831092, 0.119176, 46.628469], [0.030469, 2.986578, 30.17109], [0.027532, 3.010687, 38.380497], [-0.017933, 2.946517, 46.62942]]}}, "run_times": ["r²SCAN relaxation of a strained layer in the DFT code, 4 runs (20 atoms): 16 to 63 s each on 16 vCPUs (AMD EPYC, Intel Xeon).", "r²SCAN bands and permittivity of a strained layer in the DFT code, 2 runs (20 atoms): 78 to 96 s each on 16 vCPUs (AMD EPYC, Intel Xeon).", "r²SCAN, HSE06, dielectric-dependent hybrid and spin–orbit levels of a strained layer in the DFT code, 2 runs (20 atoms): 92 to 332 s each on 16 vCPUs (AMD EPYC).", "r²SCAN relaxation of the superlattice (120 atoms): 305 s on 16 vCPUs (AMD EPYC)."]}